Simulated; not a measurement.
{"formula": "Sc2W2Si2C", "space_group": "C2/m", "property": "optical response and colour of a metal", "method": {"name": "r²SCAN", "program": "dft", "known_error": "In our tests on 21 metals, its reflectance near 633 nm missed the measured one by 4 percentage points in the median, but by 19 to 28 in copper, TiN and AuAl₂, and in an earlier test by 38 in VN."}, "notes": ["The spectrum is that of independent particles, without local fields or spin–orbit coupling. The free electrons' damping isn't calculated, but taken as 0.1 eV. The transitions between bands are smeared by 0.1 eV, and their lifetimes, which would smooth peaks and dips, are left out.", "A reflectance is a flat surface's at normal incidence, and the colour is that of its mirror reflection in daylight. They and ε are means over polarisations. The film is free-standing and has that mean ε, and the sunlight is AM1.5G. The sphere is far smaller than the wavelength, and a value for a range is a mean over photon energy.", "The lowest plasmon is taken as the first energy at which ε₁ rises through zero with an ε₂ under 2, or under 5 if that zero is sharp. The strongest peak of energy loss can lie far higher. Over 8 eV ε₁ often grazes zero, so the plasmon can be many eV wide, and another zero could have counted. Its energy hasn't been tested against measurement."], "structure": {"cell": {"a": 10.988, "b": 3.628, "c": 6.852, "beta": 124.76}, "sites": [["Sc", "4i", 0.4303, 0, 0.7141], ["W", "4i", 0.2062, 0, 0.0888], ["Si", "4i", 0.1291, 0, 0.6471], ["C", "2a", 0, 0, 0]], "relaxed_in": "r²SCAN", "starting_structure": "a calculated one from the Alexandria database"}, "values": {"unscreened_plasma_energy_of_free_electrons_eV": 2.74, "least_unscreened_plasma_energy_over_polarisations_eV": 2.42, "polarisation_of_plasmon_and_onset": "in the direction in which the crystal conducts best", "lowest_plasmon_eV": 19.63, "interband_onset_eV": null, "reflectance_percent": {"450 nm": 49, "550 nm": 49, "633 nm": 48, "650 nm": 48}, "permittivity_at_633_nm": {"ε1": 7.5, "ε2": 19}, "interband_ε2": {"0.5 eV": 51, "0.75 eV": 33, "1 eV": 28, "1.25 eV": 24, "1.5 eV": 22, "2 eV": 19, "3 eV": 15, "5 eV": 9.2}, "colour_CIELAB": {"L*": 75, "a*": -1, "b*": 0, "C*": 1}, "sunlight_absorbed_by_an_opaque_piece_percent": 48, "daylight_through_a_10_nm_film_percent": 23, "width_of_hyperbolic_range_eV": 0.0, "absorption_of_a_small_sphere_in_water_um2_per_um3": {"400 to 700 nm": 13, "700 to 1350 nm": 5.3}, "mean_interband_ε2_from_800_to_2500_nm": 30}, "ground_state": {"method": "r²SCAN", "program": "dft", "energy_above_hull_meV_per_atom": 71, "magnetic_order": "none"}, "notes_on_the_results": {"notes": ["The free electrons' plasma energy is 2.74 eV (3.2 at 3° from a, 2.6 nearly perpendicular to the ab plane and 2.4 along b). The plasmon is given for light polarised in the direction in which the crystal conducts best. That polarisation's ε₁ first rises through zero at 1.12 eV, but with an ε₂ of 26 that is too damped to count as a plasmon. The lowest zero that is sharp, or has little loss, is the plasmon at 19.63 eV.", "For light polarised in the direction in which the crystal conducts best, the ε₂ of the transitions between bands is already over 1 at 0.3 eV, the lowest energy that is looked at, so no onset is given. A clear window, in which it stays under 1 just above the plasmon, is looked for only where the plasmon lies under 5 eV.", "At 633 nm, depending on the polarisation, the reflectance runs from 46 to 51%, a contrast of 5 points.", "The absorption of a small sphere of it in water has no strong, clear peak between 0.5 and 5 eV, but rises to 46 μm² per μm³ by 5 eV. The sphere's plasmon needs ε₁ near −3.5 and a small ε₂.", "From 3.40 eV to 4.35 eV, ε₁ is negative for one polarisation and positive for another, and that is the widest of several such stretches. But to count as hyperbolic it has to be larger in size than ε₂ in both, and no such range is 0.05 eV wide. Within that stretch it comes nearest at 3.80 eV, where ε is −2.0 + 13i along b and 1.4 + 11i along a."]}, "run_times": {"this_property": ["r²SCAN single point with independent-particle optics (7 atoms, 540 k-points, 87 bands, k·p interpolation between the k-points): 56 s on 4 vCPUs (AMD EPYC)."]}}